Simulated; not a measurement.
{"material": "amorphous SiO₂/largely crystalline HfO₂ with an oxide layer of 50% In and 50% Mo", "family": "dipole layers between amorphous silica and largely crystalline hafnia", "design": {"dopant": "Mo", "codopant": "In", "share": 50}, "added_cations_1e14_per_cm2": {"In": 3.63, "Mo": 3.63}, "method": "Learned potentials made this structure. NEP89 quenched the two films, and PET-MAD relaxed them, and then, with every mass set to 25 u, melted the middle of the stack at 5000 K, held it at 3200 K for 4.5 ps, cooled it to 1400 K in 9 ps and then to 100 K, and relaxed it. r²SCAN at 500 eV (PAW, Γ point, dipole correction) then relaxed it for up to 12 steps, towards 0.12 eV/Å. Atoms tagged 0 stayed where the potentials put them, and those tagged 2 moved as one body. The undoped stacks' and crystalline oxides' values were calculated beforehand in the DFT code, with the same PAW files. A threshold shift is the vacuum step of a blank, which is the same stack with a layer of HfO₂, less this stack's.", "check_against_measurements": "This method missed its check: for six elements, differences between mean shifts were 0.32 V off, where 0.25 was allowed and predicting no change gives 0.44. That supports a large change's direction, and not its size. The other quantities are unchecked. No measured shift was compared for In. No measured shift was compared for Mo.", "limits": "There is no silicon channel, gate metal or fixed charge, and the layer was put at the interface by hand. The potentials have no explicit long-range electrostatics. PET-MAD's energies favour large dipoles more than r²SCAN's do, so it probably exaggerates differences between layers. The slab's free faces can set its gap. The melt's height is fixed by an assumed volume for each oxide, which the added thickness mostly repeats.", "note": "This is one small glass. Its step scatters from glass to glass by 0.6 to 1.2 V, depending on the layer, so only the mean of many is a prediction. A state's shares are as the DFT code divides it among the atoms, and another division would give other shares.", "zero_of_the_shifts": "The blank only adds HfO₂ to HfO₂, which should shift nothing, yet its vacuum step lies 0.26 ± 0.05 V from that of the stack with no layer, for an unknown cause. So the zero of these shifts is unsure by about that much, and those from the blank were mostly more negative than the measured ones. This layer's mean shift is negative from the blank and positive from the stack with no layer, so the calculation doesn't show which way it moves a threshold.", "threshold_shift_of_all_cells_V": {"mean": -0.236, "standard_error": 0.079, "cells": 126, "mean_from_the_stack_with_no_layer": 0.022}, "r2SCAN": {"vacuum_step_hafnia_less_silica_eV": -1.546, "slab_gap_eV": 2.308, "highest_filled_state_shares": {"O": 0.94, "Si": 0.01, "Hf": 0.05, "Mo": 0.0, "In": 0.0}, "lowest_empty_state_shares": {"O": 0.4, "Si": 0.0, "Hf": 0.03, "Mo": 0.57, "In": 0.0}, "threshold_shift_V": -0.399, "largest_force_left_eV_per_angstrom": 0.062, "dopants": {"In": {"effective_coordination_number": 5.07, "oxygen_bond_angstrom": 2.121, "share_of_its_oxygens_on_Si": 0.56, "share_of_its_oxygens_on_Hf": 0.19}, "Mo": {"effective_coordination_number": 4.04, "oxygen_bond_angstrom": 1.793, "share_of_its_oxygens_on_Si": 0.11, "share_of_its_oxygens_on_Hf": 0.44}}, "Si_O_Si_bridges": 41, "oxygens_on_one_Si": 15, "O_O_bonds": 0}, "structure_from_the_learned_potentials": {"cell_angstrom": [10.5, 10.5, 30.0], "elements": "O O O O O Si Si O Si Si Si Si O O O O O O Si O O O Si O Si Si O Si Si O O O O O O Si O O O O Si O O O O Si Si Si O O O Si Si Si O O O O O O O Si O O O Si O O Si Si O O Hf Hf O Hf Hf O Hf O O O O O Hf O O O O Hf O O Hf Hf Hf Hf Hf O Hf O O Hf Hf O O O O O O O O Hf O O Hf O Hf O O O O O Hf O O Hf O O O O O Hf O O O O Hf O Hf O O O Hf O O O Mo O O Mo O O In O O In O Mo In O O O O O Mo O O O In O", "tags": "11100010101011010011110001001100010111001110101101010011110111000111000021212112221112111112212111112221211122222222222121111112212221112112122211111111111111111111111111", "positions_angstrom": [[8.286, 3.225, 9.812], [9.324, 6.646, 10.303], [8.402, 10.047, 12.744], [3.056, 2.138, 5.294], [9.836, 2.84, 7.586], [6.588, 8.017, 8.543], [9.184, 6.767, 11.998], [6.633, 6.939, 7.339], [2.711, 8.245, 9.293], [5.746, 5.693, 6.851], [6.044, 3.828, 12.529], [9.728, 3.36, 6.032], [9.576, 9.727, 10.506], [1.02, 9.147, 18.716], [7.892, 8.933, 8.388], [2.25, 1.224, 11.807], [4.562, 0.267, 6.461], [6.863, 2.815, 7.526], [6.392, 6.788, 11.51], [0.553, 10.224, 12.905], [6.951, 2.561, 11.987], [6.39, 7.269, 9.96], [1.737, 2.535, 6.127], [1.404, 1.349, 7.203], [3.181, 6.99, 6.706], [0.444, 6.537, 9.857], [0.522, 5.616, 8.536], [4.098, 9.515, 7.328], [9.841, 9.528, 12.111], [10.152, 7.966, 12.449], [2.936, 9.624, 8.479], [5.341, 8.984, 8.217], [10.031, 4.957, 6.157], [3.716, 8.997, 18.861], [1.696, 6.51, 6.305], [1.444, 2.32, 10.949], [3.423, 8.388, 10.712], [9.719, 3.572, 15.39], [3.284, 7.019, 8.341], [5.412, 4.876, 8.212], [1.748, 0.778, 13.287], [0.699, 1.756, 9.633], [6.444, 5.165, 11.66], [1.871, 3.975, 6.896], [3.587, 5.87, 11.331], [6.883, 3.196, 5.932], [2.634, 3.254, 17.683], [3.153, 4.411, 11.873], [3.531, 8.483, 6.205], [2.299, 4.598, 13.253], [0.426, 2.668, 5.171], [3.668, 7.383, 11.952], [5.512, 3.273, 8.326], [0.095, 1.511, 8.159], [0.89, 5.558, 11.024], [7.717, 7.353, 12.221], [1.13, 7.957, 9.565], [9.309, 5.278, 12.627], [6.562, 4.777, 5.802], [1.021, 1.957, 14.126], [7.513, 0.697, 9.952], [8.586, 10.163, 9.255], [9.449, 0.382, 8.061], [4.343, 6.039, 6.126], [8.344, 2.953, 5.324], [7.162, 2.241, 10.384], [5.688, 2.651, 9.79], [5.235, 7.517, 12.35], [0.892, 5.282, 6.997], [4.426, 1.811, 6.084], [4.299, 2.592, 7.508], [5.72, 2.302, 5.236], [7.359, 1.734, 24.398], [0.544, 2.782, 20.664], [2.106, 0.591, 24.818], [0.375, 8.62, 20.63], [3.859, 1.741, 24.398], [6.939, 9.123, 18.858], [5.398, 10.333, 18.645], [2.104, 5.844, 24.826], [0.356, 2.994, 22.819], [9.106, 8.284, 24.767], [9.442, 7.291, 20.06], [0.733, 5.752, 15.156], [2.306, 5.375, 19.567], [5.611, 0.59, 24.821], [1.362, 10.496, 16.482], [4.511, 5.858, 15.104], [1.961, 1.627, 21.351], [7.665, 2.653, 20.8], [9.003, 4.225, 21.174], [0.354, 5.519, 23.011], [3.854, 6.994, 24.396], [3.599, 2.486, 20.684], [9.107, 9.652, 23.289], [5.621, 5.066, 19.413], [7.487, 8.317, 20.54], [2.072, 2.524, 19.091], [8.953, 5.478, 19.464], [7.466, 3.801, 19.035], [9.104, 5.842, 24.829], [0.356, 1.737, 24.399], [5.608, 9.655, 23.293], [4.459, 0.93, 19.964], [5.606, 5.846, 24.825], [2.15, 9.439, 21.225], [9.118, 5.618, 17.541], [2.188, 4.251, 21.192], [7.359, 0.269, 23.001], [5.606, 3.032, 24.773], [9.107, 3.029, 24.781], [2.106, 9.658, 23.289], [2.103, 8.285, 24.762], [0.356, 8.245, 22.809], [7.357, 6.991, 24.398], [0.356, 0.272, 23.003], [9.106, 4.401, 23.306], [7.366, 2.992, 22.82], [5.603, 8.287, 24.768], [5.561, 9.046, 21.083], [3.857, 8.246, 22.809], [4.177, 6.348, 19.998], [0.174, 4.74, 16.737], [2.735, 7.714, 13.189], [9.083, 9.492, 21.172], [4.332, 1.093, 15.516], [4.011, 10.229, 16.896], [7.361, 8.241, 22.811], [3.855, 5.518, 23.012], [3.052, 0.406, 14.181], [3.86, 0.272, 23.005], [5.606, 4.406, 23.303], [2.108, 3.032, 24.773], [2.322, 7.859, 16.512], [1.198, 2.934, 16.873], [5.672, 3.798, 21.066], [0.355, 6.993, 24.395], [7.017, 3.459, 16.46], [3.681, 8.214, 20.71], [9.105, 0.586, 24.819], [1.774, 7.097, 20.349], [7.358, 5.518, 23.012], [2.104, 4.405, 23.302], [3.858, 2.994, 22.816], [5.792, 5.408, 17.445], [0.337, 4.6, 19.316], [7.365, 2.26, 17.693], [8.748, 0.563, 15.3], [7.07, 6.356, 20.06], [7.478, 10.366, 14.315], [7.037, 8.932, 15.052], [5.976, 0.887, 14.299], [2.568, 6.378, 14.666], [6.865, 1.408, 19.36], [9.381, 1.74, 20.529], [10.484, 1.602, 15.882], [7.257, 6.293, 15.246], [6.076, 5.185, 15.626], [0.309, 4.062, 13.676], [3.727, 2.625, 16.623], [2.495, 3.512, 10.669], [2.268, 4.938, 17.542], [9.023, 1.813, 17.559], [4.475, 3.562, 12.31], [2.275, 9.32, 17.432], [0.185, 2.895, 11.831], [6.162, 1.005, 17.01], [6.264, 3.984, 14.124], [9.644, 4.294, 10.723], [3.952, 3.877, 19.01]]}, "structure_after_r2SCAN": {"cell_angstrom": [10.5, 10.5, 30.0], "elements": "O O O O O Si Si O Si Si Si Si O O O O O O Si O O O Si O Si Si O Si Si O O O O O O Si O O O O Si O O O O Si Si Si O O O Si Si Si O O O O O O O Si O O O Si O O Si Si O O Hf Hf O Hf Hf O Hf O O O O O Hf O O O O Hf O O Hf Hf Hf Hf Hf O Hf O O Hf Hf O O O O O O O O Hf O O Hf O Hf O O O O O Hf O O Hf O O O O O Hf O O O O Hf O Hf O O O Hf O O O Mo O O Mo O O In O O In O Mo In O O O O O Mo O O O In O", "tags": "11100010101011010011110001001100010111001110101101010011110111000111000021212112221112111112212111112221211122222222222121111112212221112112122211111111111111111111111111", "positions_angstrom": [[8.307, 3.186, 9.837], [9.324, 6.599, 10.322], [8.303, 9.987, 12.689], [3.056, 2.138, 5.294], [9.836, 2.84, 7.586], [6.588, 8.017, 8.543], [9.158, 6.689, 12.012], [6.633, 6.939, 7.339], [2.698, 8.238, 9.298], [5.746, 5.693, 6.851], [6.046, 3.788, 12.539], [9.728, 3.36, 6.032], [9.556, 9.688, 10.488], [0.816, 8.71, 18.763], [7.892, 8.933, 8.388], [2.228, 1.111, 11.833], [4.562, 0.267, 6.461], [6.863, 2.815, 7.526], [6.363, 6.731, 11.497], [0.452, 10.169, 12.899], [6.939, 2.516, 11.993], [6.394, 7.267, 9.962], [1.737, 2.535, 6.127], [1.404, 1.349, 7.203], [3.181, 6.99, 6.706], [0.438, 6.517, 9.862], [0.522, 5.616, 8.536], [4.098, 9.515, 7.328], [9.756, 9.466, 12.093], [10.092, 7.916, 12.461], [2.936, 9.624, 8.479], [5.341, 8.984, 8.217], [10.031, 4.957, 6.157], [3.505, 8.59, 18.914], [1.696, 6.51, 6.305], [1.443, 2.224, 10.975], [3.376, 8.318, 10.742], [9.599, 3.27, 15.366], [3.284, 7.019, 8.341], [5.412, 4.876, 8.212], [1.711, 0.632, 13.298], [0.698, 1.711, 9.639], [6.406, 5.106, 11.619], [1.871, 3.975, 6.896], [3.563, 5.782, 11.354], [6.883, 3.196, 5.932], [2.444, 2.848, 17.777], [3.138, 4.325, 11.905], [3.531, 8.483, 6.205], [2.237, 4.478, 13.257], [0.426, 2.668, 5.171], [3.63, 7.293, 11.973], [5.512, 3.273, 8.326], [0.095, 1.511, 8.159], [0.915, 5.514, 11.0], [7.684, 7.25, 12.249], [1.115, 7.943, 9.568], [9.336, 5.2, 12.625], [6.562, 4.777, 5.802], [1.026, 1.803, 14.182], [7.499, 0.68, 9.943], [8.577, 10.161, 9.245], [9.449, 0.382, 8.061], [4.343, 6.039, 6.126], [8.344, 2.953, 5.324], [7.158, 2.222, 10.39], [5.692, 2.649, 9.788], [5.201, 7.45, 12.341], [0.892, 5.282, 6.997], [4.426, 1.811, 6.084], [4.299, 2.592, 7.508], [5.72, 2.302, 5.236], [7.112, 1.19, 24.466], [0.3, 2.279, 20.715], [1.859, 0.046, 24.885], [0.136, 8.151, 20.674], [3.611, 1.197, 24.465], [6.682, 8.652, 18.939], [5.213, 9.919, 18.665], [1.856, 5.3, 24.893], [0.108, 2.45, 22.887], [8.859, 7.74, 24.834], [9.209, 6.822, 20.083], [0.662, 5.45, 15.239], [2.062, 4.913, 19.686], [5.363, 0.046, 24.888], [1.184, 10.161, 16.555], [4.395, 5.637, 15.188], [1.712, 1.111, 21.381], [7.42, 2.169, 20.85], [8.746, 3.72, 21.234], [0.106, 4.975, 23.078], [3.606, 6.45, 24.463], [3.354, 1.986, 20.746], [8.859, 9.108, 23.356], [5.379, 4.604, 19.503], [7.248, 7.819, 20.612], [1.853, 2.045, 19.139], [8.735, 4.999, 19.525], [7.23, 3.362, 19.079], [8.856, 5.298, 24.896], [0.108, 1.193, 24.466], [5.36, 9.111, 23.36], [4.291, 0.469, 20.038], [5.358, 5.302, 24.892], [1.911, 8.944, 21.292], [8.937, 5.155, 17.608], [1.957, 3.735, 21.269], [7.111, -0.275, 23.068], [5.358, 2.488, 24.84], [8.86, 2.485, 24.848], [1.858, 9.114, 23.357], [1.855, 7.741, 24.829], [0.108, 7.701, 22.876], [7.109, 6.447, 24.465], [0.108, -0.272, 23.07], [8.858, 3.857, 23.373], [7.118, 2.448, 22.887], [5.355, 7.742, 24.835], [5.329, 8.546, 21.186], [3.609, 7.702, 22.877], [3.937, 5.879, 20.09], [0.027, 4.384, 16.774], [2.702, 7.569, 13.232], [8.836, 8.986, 21.242], [4.219, 0.756, 15.598], [3.816, 9.866, 16.948], [7.113, 7.697, 22.878], [3.608, 4.974, 23.08], [2.972, 0.143, 14.192], [3.612, -0.272, 23.072], [5.359, 3.862, 23.37], [1.86, 2.487, 24.84], [2.148, 7.53, 16.526], [1.006, 2.565, 16.94], [5.432, 3.299, 21.132], [0.107, 6.449, 24.462], [6.752, 3.091, 16.469], [3.462, 7.762, 20.76], [8.857, 0.041, 24.886], [1.524, 6.633, 20.416], [7.11, 4.974, 23.079], [1.856, 3.86, 23.369], [3.61, 2.45, 22.883], [5.552, 4.994, 17.546], [0.109, 4.119, 19.422], [7.161, 1.894, 17.691], [8.654, 0.171, 15.328], [6.843, 5.866, 20.142], [7.341, 10.182, 14.263], [6.802, 8.704, 14.823], [5.885, 0.766, 14.331], [2.456, 6.195, 14.676], [6.658, 0.987, 19.329], [9.129, 1.247, 20.58], [10.352, 1.286, 15.842], [7.087, 6.164, 15.589], [5.948, 4.962, 15.737], [0.249, 3.872, 13.716], [3.535, 2.239, 16.687], [2.498, 3.411, 10.708], [2.066, 4.539, 17.66], [8.832, 1.518, 17.546], [4.47, 3.512, 12.372], [2.077, 8.96, 17.494], [0.176, 2.795, 11.848], [5.998, 0.574, 17.006], [6.327, 3.983, 14.118], [9.704, 4.236, 10.713], [3.723, 3.396, 19.071]]}, "run_times": ["melt and quench of 2 cells with the learned potential PET-MAD, 64 runs (170 atoms): 1,964 to 9,350 s each on 4 vCPUs (AMD EPYC, Intel Xeon).", "r²SCAN relaxation, 128 runs (170 atoms): 116 to 1,309 s each on 16 vCPUs (AMD EPYC, Intel Xeon).", "HSE06 single point, 4 runs (170 atoms): 805 to 995 s each on 16 vCPUs (Intel Xeon)."]}